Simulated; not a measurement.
{"formula": "Zr5Ga2Si", "space_group": "I4/mcm", "property": "orbital make-up of the electronic states", "method": {"name": "r²SCAN, with Löwdin's projections of the states", "program": "our DFT code", "known_error": "In our tests on 61 crystals, our DFT code and VASP agreed within 0.05 eV on a centre and 1 point on a share nine times in ten, but another choice of orbitals often changes a share by 10 to 60% of itself, and typically moves a centre by 0.1 eV, or by 0.3 for an early metal's d and 0.7 for a metal's p."}, "notes": ["Our DFT code projects the states on free atoms' orbitals, made orthogonal by Löwdin's method, and our own script averages over energy, so counts and shares are approximate.", "A shell's centre is the mean energy of the middle 80% of its filled states, over all its element's atoms, and its marks are the means around their 10% and 90% points. Its count includes its share of the bonds, so a formally empty shell has one too.", "Energies are from the Fermi level, and states are counted down to −17 eV. A shell may have gaps between its marks, so its centre is a mean and needn't be a level. Weight in a distant band can pull a mark far out, and the centre too.", "Densities of states are of both spins, and are converged to about 5%, except beside narrow peaks and in dips. Those at the Fermi level are averaged over about 0.1 eV, so beside a steep edge they take in its tail.", "The rest of the states lies in shells that aren't named, such as most elements' outer s, or in no orbital, as between the atoms. Most metals' empty p shells aren't projected on, so their neighbours' counts and shares take in part of that weight.", "The remaining notes are on the crystal's structure and ground state.", "r²SCAN can give a metal moments that are too large, or that the real one lacks, and can choose the wrong order."], "values": {"filled_shells": {"Zr 4d": {"electrons_per_atom": 3.0, "centre_eV": -1.58, "lower_mark_eV": -4.7, "upper_mark_eV": -0.3}, "Ga 4s": {"electrons_per_atom": 1.1, "centre_eV": -6.61, "lower_mark_eV": -8.1, "upper_mark_eV": -3.6}, "Ga 4p": {"electrons_per_atom": 2.4, "centre_eV": -2.17, "lower_mark_eV": -5.2, "upper_mark_eV": -0.7}, "Si 3p": {"electrons_per_atom": 3.1, "centre_eV": -2.65, "lower_mark_eV": -4.0, "upper_mark_eV": -1.3}}, "states_at_the_fermi_level_per_eV_per_atom": 0.75, "mean_states_per_eV_per_atom_in_ranges_from_the_fermi_level": {"−1.5 to 0 eV": 0.94, "−0.3 to 0 eV": 0.68, "0 to 0.3 eV": 0.82, "0 to 1.5 eV": 0.59}, "shares_at_the_fermi_level_percent": {"Zr 4d": 85, "Ga 4p": 7, "Si 3p": 2, "Ga 4s": 1, "the rest": 6}, "states_at_the_fermi_level_per_eV_per_atom_of_its_element": {"Zr 4d": 1.01, "Ga 4s": 0.021, "Ga 4p": 0.2, "Si 3p": 0.11}}, "structure": {"cell": {"a": 7.138, "c": 12.557}, "sites": [["Zr", "4c", 0, 0, 0], ["Zr", "16l", 0.1689, 0.6689, 0.1515], ["Ga", "8h", 0.3717, 0.8717, 0], ["Si", "4a", 0, 0, 0.25]], "relaxed_in": "r²SCAN", "starting_structure": "a calculated one from the Alexandria database"}, "ground_state": {"method": "r²SCAN", "program": "our DFT code", "energy_above_hull_meV_per_atom": 77, "magnetic_order": "ferromagnetic"}, "notes_on_the_results": {"notes": ["Within 1.5 eV of the Fermi level the density of states, per eV and atom and averaged over about 0.1 eV, is highest (1.19) at the lower end of that range. Within 1.5 eV of the Fermi level it is lowest (0.36) at +1.35 eV."]}, "run_times": {"this_property": ["Our DFT code, r²SCAN single point with density of states (16 atoms, 6×6×6 k-mesh, 11×11×11 k-mesh for the density of states, spin-polarised): 52 s on 16 vCPUs (AMD EPYC)."]}}